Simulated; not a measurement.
{"formula": "NiMn3Cm4O12", "space_group": "P-1", "property": "orbital make-up of the electronic states", "method": {"name": "r²SCAN+U (U = 2.4 eV on Ni and 1.7 eV on Mn), with Löwdin's projections of the states", "program": "our DFT code", "known_error": "In our tests on eleven compounds of Cr to Ni, VASP's U, which acts on other orbitals than our DFT code's, gave the d states 1 to 9 points more of the valence edge, in one made the lowest empty state another band's, and moved the d states' centre up by up to 0.4 eV and the anion's p down by up to 0.6 in the five where those were compared, while another choice of orbitals often changes a share by 10 to 60% of itself."}, "notes": ["Our DFT code projects the states on free atoms' orbitals, made orthogonal by Löwdin's method, and our own script averages over energy, so counts and shares are approximate.", "A shell's centre is the mean energy of the middle 80% of its filled states, over all its element's atoms, and its marks are the means around their 10% and 90% points. Its count includes its share of the bonds, so a formally empty shell has one too.", "What a shell has below the lowest energy that is counted, as in the 2s bands of N, O and F, is left out, so its count can be short.", "Energies are from the valence-band top, and states are counted down to −12 eV. A shell may have gaps between its marks, so its centre is a mean and needn't be a level. Weight in a distant band can pull a mark far out, and the centre too.", "The U lowers the filled states of the shell that it acts on and raises the empty ones, so these figures depend on its size.", "In reality the 5f states of Cm are much changed by spin–orbit coupling and by correlation, which are left out, so their figures are only a rough guide.", "The shares of the highest filled and the lowest empty state are means over any states that are degenerate with them. Those within 0.3 eV can differ, since a flatter band nearby can outweigh that state.", "The rest of the states lies in shells that aren't named, such as most elements' outer s, or in no orbital, as between the atoms. Most metals' empty p shells aren't projected on, so their neighbours' counts and shares take in part of that weight.", "The d shell of Cm is wide enough to take in part of the neighbours' states, so its weight in the filled states can be too high.", "The remaining notes are on the crystal's structure and ground state.", "Nearly all the compounds of Cm from which the hull is built are copies of like elements' compounds, so a missing competing phase is likelier than usual.", "In our tests on oxides, the gap in r²SCAN with a U missed measured ones by 0.5 eV on average, and was about as often too wide as too narrow.", "r²SCAN+U can choose the wrong magnetic order, or give one to a crystal that really has none."], "caution": "The crystal's structure or ground state is in some doubt; see the notes after the results.", "values": {"filled_shells": {"Ni 3d": {"electrons_per_atom": 8.2, "centre_eV": -4.07, "lower_mark_eV": -6.5, "upper_mark_eV": -2.1}, "Mn 3d": {"electrons_per_atom": 4.9, "centre_eV": -4.51, "lower_mark_eV": -6.5, "upper_mark_eV": -1.7}, "Cm 6d": {"electrons_per_atom": 1.2, "centre_eV": -4.39, "lower_mark_eV": -6.3, "upper_mark_eV": -2.0}, "Cm 5f": {"electrons_per_atom": 7.1, "centre_eV": -1.85, "lower_mark_eV": -3.2, "upper_mark_eV": -1.2}, "O 2p": {"electrons_per_atom": 4.9, "centre_eV": -3.89, "lower_mark_eV": -6.1, "upper_mark_eV": -1.7}}, "shares_within_0.3_eV_of_the_valence_band_top_percent": {"O 2p": 47, "Mn 3d": 44, "Cm 6d": 1, "Cm 5f": 1, "Ni 3d": 1, "the rest": 5}, "shares_within_0.3_eV_of_the_conduction_band_bottom_percent": {"Mn 3d": 53, "O 2p": 34, "Cm 6d": 2, "Cm 5f": 2, "Ni 3d": 1, "the rest": 10}, "shares_of_the_highest_filled_state_percent": {"O 2p": 50, "Mn 3d": 43, "Cm 5f": 1, "Cm 6d": 1, "the rest": 4}, "shares_of_the_lowest_empty_state_percent": {"Mn 3d": 55, "O 2p": 31, "Cm 6d": 2, "Cm 5f": 1, "Ni 3d": 1, "the rest": 10}, "other_spins_edge_below_the_valence_band_top_eV": 0.89, "other_spins_edge_above_the_conduction_band_bottom_eV": 1.44, "top_and_bottom_have_opposite_spins": false}, "structure": {"cell": {"a": 5.37, "b": 5.629, "c": 7.692, "alpha": 89.78, "beta": 89.66, "gamma": 89.27}, "sites": [["Ni", "1a", 0, 0, 0], ["Mn", "1b", 0, 0, 0.5], ["Mn", "1e", 0.5, 0.5, 0], ["Mn", "1h", 0.5, 0.5, 0.5], ["Cm", "2i", 0.0157, 0.5645, 0.753], ["Cm", "2i", 0.487, 0.0598, 0.7515], ["O", "2i", 0.0875, 0.0209, 0.2562], ["O", "2i", 0.214, 0.3052, 0.9547], ["O", "2i", 0.2154, 0.3119, 0.548], ["O", "2i", 0.2947, 0.8041, 0.5463], ["O", "2i", 0.3075, 0.7846, 0.9507], ["O", "2i", 0.407, 0.525, 0.2406]], "relaxed_in": "r²SCAN+U (U = 2.4 eV on Ni and 1.7 eV on Mn)", "starting_structure": "a guess, made by putting other elements into another crystal's structure, with its cell estimated from like compounds, by learned potentials and a fit to DFT's volumes"}, "ground_state": {"method": "r²SCAN+U", "program": "our DFT code", "energy_above_hull_meV_per_atom": 4, "magnetic_order": "ferrimagnetic", "kind_of_order_is_decided_in_this_method": false}, "notes_on_the_results": {"notes": ["The remaining notes are on the crystal's structure and ground state.", "The magnetic order is undecided, since the lowest states are too close to rank with confidence.", "The electrons with a U may settle in several states, and this is the lowest that a search found in this cell."]}, "run_times": {"this_property": ["Our DFT code, r²SCAN+U single point with density of states (20 atoms, 120 k-points, 880-point k-mesh for the density of states, spin-polarised): 6.9 min on 16 vCPUs (Intel Xeon)."]}}